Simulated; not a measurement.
{"formula": "Co6AlGe", "space_group": "P4/mmm", "property": "relaxed structure and formation energy", "method": {"name": "r²SCAN", "program": "dft", "known_error": "On magnetic metals in our tests, it missed measured formation enthalpies by 0.08 eV per atom and volumes by 2% on average. Its competing phases and elements may have used any of our builds. Put on one zero, their energies agreed within 0.13 meV per atom in nine of ten, but about one magnetic run in fifty ended in another state."}, "notes": ["A learned potential took the relaxation's first steps, and DFT finished it. No distortion of lower symmetry was looked for, except any that an order of spins or orbitals brings, so the crystal may be unstable against one.", "The hull is built from a list of measured and predicted phases of these elements, in the same method. Most of those were relaxed by a learned potential and then loosely by DFT, which in a few left the potential's cell as it was.", "In our tests the cohesive energies of 22 transition metals missed by 0.4 eV per atom on average, and a compound carries its elements' errors in proportion.", "The states at the Fermi level are averaged over about 0.1 eV.", "A label such as Co1 counts that element's sites, in the structure's order.", "The formation energy is relative to ferromagnetic fcc Co (lower in r²SCAN than its usual form), fcc Al and diamond Ge.", "Our list of phases has no other structure of this formula, so none was compared.", "r²SCAN puts the magnetic metals Cr, Fe and Co too low in energy beside many of their compounds, so one that has been made can seem unstable, most of all where that element is among its competing phases. In our tests, the formation energies of CoSb, Co₂P, Zr₂Co, HfCo₂, FeGe, FeSi and Cr₃Si lay about 0.1 to 0.2 eV per atom above measured ones, but those of Pt's alloys with Cr or Fe (CrPt₃, FePt, FePt₃ and Fe₃Pt) lay about as far below.", "r²SCAN can give a metal moments that are too large, or that the real one lacks, and can choose the wrong order."], "structure": {"cell": {"a": 3.583, "c": 7.208}, "sites": [["Co", "1a", 0, 0, 0], ["Co", "1b", 0, 0, 0.5], ["Co", "4i", 0, 0.5, 0.2513], ["Al", "1c", 0.5, 0.5, 0], ["Ge", "1d", 0.5, 0.5, 0.5]], "relaxed_in": "r²SCAN", "before_relaxation": {"source": "a guess, made by putting other elements into another crystal's structure, and relaxing or resizing it with learned potentials", "space_group": "P4/mmm", "cell": {"a": 3.594, "c": 7.203}, "sites": [["Co", "1a", 0, 0, 0], ["Co", "1b", 0, 0, 0.5], ["Co", "4i", 0, 0.5, 0.2512], ["Al", "1c", 0.5, 0.5, 0], ["Ge", "1d", 0.5, 0.5, 0.5]]}}, "values": {"formation_energy_eV_per_atom": -0.05, "energy_above_hull_meV_per_atom": 111, "cohesive_energy_eV_per_atom": 4.53, "band_gap_eV": 0.0, "states_at_fermi_level_per_eV_per_atom": 0.66, "unenhanced_sommerfeld_coefficient_mJ_per_K2_per_mol_of_atoms": 1.55, "density_g_per_cm3": 8.13, "volume_Å3_per_atom": 11.57, "magnetic_order": "ferromagnetic", "kind_of_order_is_decided_in_this_method": true, "net_moment_μB_per_formula_unit": 9.34, "dimensions_of_bonding": 3, "is_polar": false, "nearest_neighbours_Å": {"Co–Al": 2.53, "Co–Co": 2.53, "Co–Ge": 2.53}, "neighbours": {"Co1": "4 Al at 2.53 Å and 8 Co at 2.55 Å [cuboctahedron]", "Co2": "4 Ge at 2.53 Å and 8 Co at 2.53 Å [cuboctahedron]", "Co3": "8 Co (6 at 2.53 and 2 at 2.55 Å), 2 Ge at 2.53 Å and 2 Al at 2.55 Å [cuboctahedron]", "Al": "12 Co (4 at 2.53 and 8 at 2.55 Å) [cuboctahedron]", "Ge": "12 Co at 2.53 Å [cuboctahedron]"}, "shortest_distances_of_other_pairs_Å": {"Al–Al": 3.58, "Ge–Ge": 3.58, "Al–Ge": 3.6}, "lowest_mixture_of_other_formulas": [{"formula": "Co", "share_of_atoms": 0.5}, {"formula": "CoAl", "space_group": "Pm-3m", "share_of_atoms": 0.25, "formation_energy_eV_per_atom": -0.537, "structure_is_from": "the Materials Project"}, {"formula": "CoGe", "space_group": "Pnma", "share_of_atoms": 0.25, "formation_energy_eV_per_atom": -0.104, "structure_is_by_analogy": true}], "energy_above_that_mixture_meV_per_atom": 111}, "notes_on_the_results": {"notes": ["The relaxed crystal is itself among the listed phases, one built by analogy with a form of Ni₆AlGe."]}, "run_times": {"relaxation_and_ground_state": ["The learned potential PET-OMat, first guess at the structure, which DFT may not use (8 atoms): 14 s on 4 vCPUs (Intel Xeon).", "r²SCAN single point, 15 runs: from 10 s (8 atoms, 486 k-points, light settings) to 57 s (8 atoms, 968 k-points, spin-polarised) on 4 vCPUs (AMD EPYC), summing to 6.4 min.", "r²SCAN single point, 7 runs (16 atoms, spin-polarised): from 14 s (256 k-points, light settings) to 21 s (484 k-points) on 16 vCPUs (AMD EPYC), summing to 2.0 min.", "r²SCAN relaxation, 4 runs (spin-polarised): from 12 s (8 atoms, 432 k-points, 6 steps) to 31 s (16 atoms, 216 k-points, 7 steps) on 16 vCPUs (AMD EPYC), summing to 87 s.", "r²SCAN single point with band energies (8 atoms, 968 k-points, bands at 234 k-points, spin-polarised): 14 s on 16 vCPUs (AMD EPYC).", "Together these used 86 vCPU-minutes."]}}